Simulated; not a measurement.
{"formula": "ZnCoTe3O8", "space_group": "C2", "property": "altermagnetism and spin splitting", "method": {"name": "r²SCAN+U (U = 2.3 eV on Co)", "program": "dft", "known_error": "Its classing of a given order agreed with a second analysis for all 137 antiferromagnets in our tests, so it is as sure as the calculated order and structure."}, "notes": ["In the calculated order, spins are opposed in all of the Co–Co pairs at 3.60 Å and in none at 5.20 Å. The real crystal's pattern can be another.", "The values leave out spin–orbit coupling.", "The remaining notes are on the crystal's structure and ground state.", "In our tests on oxides, the gap in r²SCAN with a U missed measured ones by 0.5 eV on average, and was about as often too wide as too narrow.", "r²SCAN+U can choose the wrong magnetic order, or give one to a crystal that really has none."], "structure": {"cell": {"a": 12.734, "b": 5.203, "c": 11.71, "beta": 99.25}, "sites": [["Zn", "4c", 0.2284, 0, 0.0956], ["Co", "4c", 0.2284, 0.5843, 0.5997], ["Te", "2a", 0, 0.651, 0], ["Te", "2b", 0, 0.9392, 0.5], ["Te", "4c", 0.1358, 0.5923, 0.306], ["Te", "4c", 0.1369, 0.9879, 0.8026], ["O", "4c", 0.0798, 0.7145, 0.6059], ["O", "4c", 0.0807, 0.8765, 0.1046], ["O", "4c", 0.113, 0.6774, 0.8888], ["O", "4c", 0.1142, 0.905, 0.3911], ["O", "4c", 0.1945, 0.4114, 0.4405], ["O", "4c", 0.2006, 0.1641, 0.9374], ["O", "4c", 0.2364, 0.2711, 0.7146], ["O", "4c", 0.2383, 0.2971, 0.2206]], "relaxed_in": "r²SCAN+U (U = 2.3 eV on Co)", "starting_structure": "a calculated one from the Materials Project"}, "values": {"is_altermagnet": false, "largest_spin_moment_within_a_sphere_μB": 2.58, "best_other_order_less_best_altermagnet_meV_per_magnetic_atom": -2.6}, "ground_state": {"method": "r²SCAN+U", "program": "dft", "energy_above_hull_meV_per_atom": 0, "magnetic_order": "antiferromagnetic"}, "notes_on_the_results": {"notes": ["It isn't an altermagnet, since a translation takes one spin's atoms to the other's, which makes the two spins' bands the same at every k-point. Of the orders that were searched, the best altermagnet lies 2.6 meV per Co higher. That compares the best order of each sort on the structure and k-points of the search's rougher runs, and so leaves out what each gains by relaxing."]}}